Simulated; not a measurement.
{"formula": "K2PdCl4", "space_group": "P4/mmm", "property": "orbital make-up of the electronic states", "method": {"name": "r²SCAN+rVV10, with Löwdin's projections of the states", "program": "our DFT code", "known_error": "In our tests on 61 crystals, our DFT code and VASP agreed within 0.05 eV on a centre and 1 point on a share nine times in ten, but another choice of orbitals often changes a share by 10 to 60% of itself, and typically moves a centre by 0.1 eV, or by 0.3 for an early metal's d and 0.7 for a metal's p."}, "notes": ["Our DFT code projects the states on free atoms' orbitals, made orthogonal by Löwdin's method, and our own script averages over energy, so counts and shares are approximate.", "A shell's centre is the mean energy of the middle 80% of its filled states, over all its element's atoms, and its marks are the means around their 10% and 90% points. Its count includes its share of the bonds, so a formally empty shell has one too.", "Energies are from the valence-band top, and states are counted down to −12 eV, or −17 for K 3p and Cl 3p. A shell may have gaps between its marks, so its centre is a mean and needn't be a level. Weight in a distant band can pull a mark far out, and the centre too.", "The shares of the highest filled and the lowest empty state are means over any states that are degenerate with them. Those within 0.3 eV can differ, since a flatter band nearby can outweigh that state.", "The rest of the states lies in shells that aren't named, such as most elements' outer s, or in no orbital, as between the atoms. Most metals' empty p shells aren't projected on, so their neighbours' counts and shares take in part of that weight.", "The remaining notes are on the crystal's structure and ground state.", "In our tests on compounds of Rh, Ir, Pd, Pt or Au with oxygen or a halogen, the gap in r²SCAN+rVV10 was typically 30 to 50% narrower than HSE06's, which may itself be too wide."], "values": {"filled_shells": {"K 3p": {"electrons_per_atom": 6.0, "centre_eV": -12.03, "lower_mark_eV": -12.1, "upper_mark_eV": -12.0}, "Pd 4d": {"electrons_per_atom": 8.8, "centre_eV": -1.55, "lower_mark_eV": -4.2, "upper_mark_eV": -0.2}, "Cl 3p": {"electrons_per_atom": 5.5, "centre_eV": -2.33, "lower_mark_eV": -4.1, "upper_mark_eV": -0.7}}, "shares_within_0.3_eV_of_the_valence_band_top_percent": {"Pd 4d": 64, "Cl 3p": 33, "the rest": 3}, "shares_within_0.3_eV_of_the_conduction_band_bottom_percent": {"Pd 4d": 47, "Cl 3p": 46, "the rest": 7}, "shares_of_the_highest_filled_state_percent": {"Pd 4d": 79, "Cl 3p": 12, "the rest": 8}, "shares_of_the_lowest_empty_state_percent": {"Pd 4d": 48, "Cl 3p": 44, "the rest": 8}}, "structure": {"cell": {"a": 7.002, "c": 4.008}, "sites": [["K", "2e", 0, 0.5, 0.5], ["Pd", "1a", 0, 0, 0], ["Cl", "4j", 0.2339, 0.2339, 0]], "relaxed_in": "r²SCAN+rVV10", "starting_structure": "a measured one from the Crystallography Open Database"}, "ground_state": {"method": "r²SCAN+rVV10", "program": "our DFT code", "energy_above_hull_meV_per_atom": 0, "magnetic_order": "none"}, "notes_on_the_results": {"notes": ["The highest energy at which K 3p holds most of the states is −11.90 eV, and the next band begins 7.30 eV above that."]}, "run_times": {"this_property": ["Our DFT code, r²SCAN+rVV10 single point with density of states (7 atoms, 96 k-points, 896-point k-mesh for the density of states): 8 s on 16 vCPUs (AMD EPYC)."]}}